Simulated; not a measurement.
{"formula": "La2Ni3IrAs4", "space_group": "P-4m2", "property": "Bader charges", "method": {"name": "r²SCAN, with Bader's analysis of the density", "program": "our DFT code", "known_error": "In our tests on over 100 crystals, our DFT code's and VASP's mean charges of an element differed by 0.01 e in the median, and by about 0.3 e at most, in perchlorates, where our DFT code's match a calculation with all the electrons."}, "notes": ["Sites are numbered by element in the order of the structure's list, and are given only where an element's atoms differ by 0.05 e or more.", "A Bader charge is not an oxidation state: in a salt it's usually smaller, and in an alloy it also counts how the atoms share the space.", "Our own script averages the atoms' charges, and gives any maximum of the density on a bond between two like atoms of a non-metal or metalloid to those atoms.", "Electrons between the atoms, as in an electride, count as an atom's unless the density has a maximum there.", "The values leave out spin–orbit coupling.", "The remaining notes are on the crystal's structure and ground state.", "r²SCAN can give a metal moments that are too large, or that the real one lacks, and can choose the wrong order."], "caution": "The crystal's structure or ground state is in some doubt; see the notes after the results.", "structure": {"cell": {"a": 4.257, "c": 9.651}, "sites": [["La", "2g", 0, 0.5, 0.2541], ["Ni", "1a", 0, 0, 0], ["Ni", "2g", 0, 0.5, 0.6124], ["Ir", "1b", 0.5, 0.5, 0], ["As", "1c", 0.5, 0.5, 0.5], ["As", "1d", 0, 0, 0.5], ["As", "2g", 0, 0.5, 0.8615]], "relaxed_in": "r²SCAN", "starting_structure": "a calculated one from the Alexandria database"}, "values": {"mean_charges_e": {"La": 1.57, "Ni": -0.08, "Ir": -0.79, "As": -0.53}, "charges_of_unlike_sites_e": {"Ni1": 0.09, "Ni2": -0.16, "As1": -0.5, "As2": -0.51, "As3": -0.55}, "mean_basin_volumes_Å3": {"La": 20.2, "Ni": 13.1, "Ir": 20.8, "As": 18.6}}, "ground_state": {"method": "r²SCAN", "program": "our DFT code", "energy_above_hull_meV_per_atom": 36, "magnetic_order": "ferromagnetic", "kind_of_order_is_decided_in_this_method": false}, "notes_on_the_results": {"notes": ["The remaining notes are on the crystal's structure and ground state.", "The magnetic order is undecided, since the lowest states are too close to rank with confidence."]}, "run_times": {"this_property": ["Our DFT code, r²SCAN single point with Bader charges (10 atoms, 512 k-points, spin-polarised): 60 s on 16 vCPUs (AMD EPYC)."]}}